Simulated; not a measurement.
{"formula": "SrMgRhZn2", "space_group": "P4/mmm", "property": "optical response and colour of a metal", "method": {"name": "r²SCAN", "program": "dft", "known_error": "In our tests on 21 metals, its reflectance near 633 nm missed the measured one by 4 percentage points in the median, but by 19 to 28 in copper, TiN and AuAl₂, and in an earlier test by 38 in VN."}, "notes": ["The spectrum is that of independent particles, without local fields or spin–orbit coupling. The free electrons' damping isn't calculated, but taken as 0.1 eV. The transitions between bands are smeared by 0.1 eV, and their lifetimes, which would smooth peaks and dips, are left out.", "A reflectance is a flat surface's at normal incidence, and the colour is that of its mirror reflection in daylight. They and ε are means over polarisations. The film is free-standing and has that mean ε, and the sunlight is AM1.5G. The sphere is far smaller than the wavelength, and a value for a range is a mean over photon energy. The dip is the lowest clear local minimum from 390 to 750 nm, and its place is only rough.", "The lowest plasmon is taken as the first energy at which ε₁ rises through zero with an ε₂ under 2, or under 5 if that zero is sharp. The strongest peak of energy loss can lie far higher. Over 8 eV ε₁ often grazes zero, so the plasmon can be many eV wide, and another zero could have counted. Its energy hasn't been tested against measurement."], "values": {"unscreened_plasma_energy_of_free_electrons_eV": 4.55, "polarisation_of_plasmon_and_onset": "none, as they are those of the mean ε", "lowest_plasmon_eV": 11.73, "interband_onset_eV": null, "reflectance_percent": {"450 nm": 34, "550 nm": 39, "633 nm": 37, "650 nm": 36}, "permittivity_at_633_nm": {"ε1": 4.6, "ε2": 10}, "dip_in_reflectance": {"wavelength_nm": 420, "reflectance_percent": 33}, "interband_ε2": {"0.5 eV": 4.5, "0.75 eV": 4.3, "1 eV": 9.6, "1.25 eV": 7.4, "1.5 eV": 6.4, "2 eV": 10, "3 eV": 8.4, "5 eV": 5.3}, "colour_CIELAB": {"L*": 69, "a*": -6, "b*": 4, "C*": 7}, "sunlight_absorbed_by_an_opaque_piece_percent": 54, "daylight_through_a_10_nm_film_percent": 38, "width_of_hyperbolic_range_eV": 0.0, "absorption_of_a_small_sphere_in_water_um2_per_um3": {"400 to 700 nm": 20, "700 to 1350 nm": 14}, "mean_interband_ε2_from_800_to_2500_nm": 6.6}, "structure": {"cell": {"a": 4.864, "c": 4.844}, "sites": [["Sr", "1a", 0, 0, 0], ["Mg", "1c", 0.5, 0.5, 0], ["Rh", "1d", 0.5, 0.5, 0.5], ["Zn", "2e", 0, 0.5, 0.5]], "relaxed_in": "r²SCAN", "starting_structure": "a calculated one from the Alexandria database"}, "ground_state": {"method": "r²SCAN", "program": "dft", "energy_above_hull_meV_per_atom": 87, "magnetic_order": "none"}, "notes_on_the_results": {"notes": ["The free electrons' plasma energy is 4.55 eV (4.5 across c and 4.6 along c). The mean ε₁ first rises through zero at 1.44 eV, but with an ε₂ of 6.9 that is too damped to count as a plasmon. The lowest zero that is sharp, or has little loss, is the plasmon at 11.73 eV. By axis, the lowest plasmons are: none under 8 eV (a zero at 1.38 eV is too damped) across c and 1.55 eV along c.", "Up to 8 eV, the mean ε₂ of the transitions between bands has local peaks of 11 at 1.1 eV, 12 at 2.4 eV, 9.4 at 3.4 eV and 9.9 at 4.1 eV. It is already over 1 at 0.3 eV, the lowest energy that is looked at, so no onset is given. A clear window, in which it stays under 1 just above the plasmon, is looked for only where the plasmon lies under 5 eV.", "Between 0.5 and 5 eV, a small sphere of it in water absorbs with its most prominent peak at 1.43 eV, where its cross-section for each volume is 21 μm² per μm³ and ε is −3.0 + 4.3i for the polarisation that absorbs most. By 5 eV that cross-section has risen further, to 94. The sphere's plasmon needs ε₁ near −3.5 and a small ε₂.", "From 3.43 eV to 3.72 eV, ε₁ is negative for one polarisation and positive for another, and that is the widest of several such stretches. But to count as hyperbolic it has to be larger in size than ε₂ in both, and no such range is 0.05 eV wide. Within that stretch it comes nearest at 3.60 eV, where ε is −0.31 + 8.6i across c and 1.1 + 6.9i along c."]}, "run_times": {"this_property": ["r²SCAN single point with independent-particle optics (5 atoms, 500 k-points, 74 bands, k·p interpolation between the k-points): 41 s on 4 vCPUs (AMD EPYC)."]}}